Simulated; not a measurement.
{"formula": "Y4GaC2S", "space_group": "P-6m2", "property": "orbital make-up of the electronic states", "method": {"name": "r²SCAN, with Löwdin's projections of the states", "program": "our DFT code", "known_error": "In our tests on 61 crystals, our DFT code and VASP agreed within 0.05 eV on a centre and 1 point on a share nine times in ten, but another choice of orbitals often changes a share by 10 to 60% of itself, and typically moves a centre by 0.1 eV, or by 0.3 for an early metal's d and 0.7 for a metal's p."}, "notes": ["Our DFT code projects the states on free atoms' orbitals, made orthogonal by Löwdin's method, and our own script averages over energy, so counts and shares are approximate.", "A shell's centre is the mean energy of the middle 80% of its filled states, over all its element's atoms, and its marks are the means around their 10% and 90% points. Its count includes its share of the bonds, so a formally empty shell has one too.", "Energies are from the Fermi level, and states are counted down to −17 eV. A shell may have gaps between its marks, so its centre is a mean and needn't be a level. Weight in a distant band can pull a mark far out, and the centre too.", "Densities of states are of both spins, and are converged to about 5%, except beside narrow peaks and in dips. Those at the Fermi level are averaged over about 0.1 eV, so beside a steep edge they take in its tail.", "The rest of the states lies in shells that aren't named, such as most elements' outer s, or in no orbital, as between the atoms. Most metals' empty p shells aren't projected on, so their neighbours' counts and shares take in part of that weight.", "The d shell of Y is wide enough to take in part of the neighbours' states, so its weight in the filled states and at the Fermi level can be too high."], "caution": "The crystal's structure or ground state is in some doubt; see the notes after the results.", "values": {"filled_shells": {"Y 4d": {"electrons_per_atom": 1.8, "centre_eV": null, "lower_mark_eV": null, "upper_mark_eV": -0.6}, "Ga 4s": {"electrons_per_atom": 1.4, "centre_eV": -5.37, "lower_mark_eV": -6.7, "upper_mark_eV": -3.2}, "Ga 4p": {"electrons_per_atom": 2.1, "centre_eV": -0.99, "lower_mark_eV": -4.2, "upper_mark_eV": -0.1}, "C 2p": {"electrons_per_atom": 3.4, "centre_eV": -1.35, "lower_mark_eV": -2.3, "upper_mark_eV": -0.8}, "S 3p": {"electrons_per_atom": 4.7, "centre_eV": -3.69, "lower_mark_eV": -4.7, "upper_mark_eV": -2.2}}, "states_at_the_fermi_level_per_eV_per_atom": 0.54, "mean_states_per_eV_per_atom_in_ranges_from_the_fermi_level": {"−1.5 to 0 eV": 0.86, "−0.3 to 0 eV": 0.44, "0 to 0.3 eV": 0.24, "0 to 1.5 eV": 0.29}, "shares_at_the_fermi_level_percent": {"Ga 4p": 47, "Y 4d": 37, "C 2p": 8, "Ga 4s": 1, "the rest": 6}, "states_at_the_fermi_level_per_eV_per_atom_of_its_element": {"Y 4d": 0.41, "Ga 4s": 0.043, "Ga 4p": 2.05, "C 2p": 0.18, "S 3p": 0.012}}, "structure": {"cell": {"a": 3.656, "c": 14.142}, "sites": [["Y", "2g", 0, 0, 0.3661], ["Y", "2h", "1/3", "2/3", 0.1753], ["Ga", "1a", 0, 0, 0], ["C", "2i", "2/3", "1/3", 0.2702], ["S", "1d", "1/3", "2/3", 0.5]], "relaxed_in": "r²SCAN", "starting_structure": "a calculated one from the Open Quantum Materials Database"}, "ground_state": {"method": "r²SCAN", "program": "our DFT code", "energy_above_hull_meV_per_atom": 112, "magnetic_order": "ferromagnetic", "kind_of_order_is_decided_in_this_method": false}, "notes_on_the_results": {"notes": ["Part of Y 4d lies far down, among the s bands, which pull its lower mark down to −8.4 eV, and can pull its centre too, which comes out at −2.51 eV, so neither is given as a value.", "Within 1.5 eV of the Fermi level the density of states, per eV and atom and averaged over about 0.1 eV, is highest (1.65) at −1.00 eV. It stays above half of that from −1.48 to −0.78 eV. Within 1.5 eV of the Fermi level it is lowest (0.15) at +0.20 eV.", "The remaining notes are on the crystal's structure and ground state.", "The magnetic order is undecided, since a rougher run with opposed spins, which are slight within the atomic spheres, ended near or below parallel spins and wasn't followed up. DFT often gives a metal weak moments that the real one lacks, so this one's may not be real."]}, "run_times": {"this_property": ["Our DFT code, r²SCAN single point with density of states, 2 runs (8 atoms, 2,205-point k-mesh for the density of states, spin-polarised): 18 s (363 k-points) and 95 s (1,156 k-points) on 16 vCPUs."]}}